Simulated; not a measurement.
{"fragment": "SiHCH3", "formula": "SiCH4", "face": "Ti₅Si₃(0001)", "about": "Part of a network of reactions for the thermal atomic layer deposition of Ti5Si3 on itself. The slab was cut from the crystal at rev-vdW-DF2's lattice (a = 7.444, c = 5.105 Å), and is 7.7 Å thick, with its lowest 53% of atoms held and Si and Ti outermost. In rev-vdW-DF2 it had the lowest surface energy of 13 endings of 3 low-index faces that aren't polar, each in its smallest cell, at chemical potentials midway between those of the film's equilibria with its two neighbouring solids. It's a magnet in rev-vdW-DF2, with up to 0.3 μB on an atom, and the learned potentials that proposed its structures take no spin. In rev-vdW-DF2's tests of this slab with Cl, CO and an adatom, a finer k-mesh than the energies' moved an energy of adsorption by up to 0.005 eV (0.2%), and more held layers by 0.08 eV (3.8%), where the percentages are of those energies' mean size. The moments lie in the slab's held underside, and the calculated crystal has none. They vary by a few μB a cell with the method and the k-mesh, at little cost in energy. r²SCAN+rVV10 would make the clean slab a stronger magnet, and 10 meV an atom lower than without spin, but that state isn't used.", "method": "Plane-wave PAW DFT. rev-vdW-DF2 made the structures and vibrations, from starts that learned potentials proposed, and r²SCAN+rVV10, optB88-vdW and RPBE are single points on those structures. optB88-vdW is close kin to rev-vdW-DF2, so their agreement shows little, and RPBE has no dispersion, so it binds large fragments too weakly. A star marks what is adsorbed. Each fragment is alone in its cell on a clean face, where a film that grows is crowded and rough. Energies are electronic, with no zero-point energy unless they say so. The slab is Ti54Si36, with its lowest 48 atoms held, in a cell of 1.44 nm² by 25 Å, with a dipole correction. Its k-mesh is 2×2 shifted for structures and 3×3 shifted for energies, which are extrapolated from a Gaussian smearing of 0.2 eV. Each energy had a search for lower electronic states. rev-vdW-DF2's also tested for a magnet, and the other methods have spin only where it found one. Free molecules and solids were relaxed in rev-vdW-DF2 too, in cells and meshes of their own, and each method has one cutoff for them and the slab. Atoms count as bonded within 1.22 times the sum of their covalent radii plus 0.1 Å, and hollows of different stacking aren't told apart. Wavenumbers are with the slab held still, so by the reduced mass the stretch of a bond to one of its atoms is too low, by up to about half where that atom is much the lighter.", "search": "The learned potential PET-MAD relaxed 40 starts, which were made by docking it at random sites. It then tried 16 changes to the lowest. Another learned potential relaxed 96 more starts. DFT relaxed 4 of the proposed structures.", "known_errors": ["Against 9 binding energies of H, O and small molecules on Ru, Rh and Ir, derived from measurements, the mean absolute error was 0.33 eV (29% of the mean size) in rev-vdW-DF2, 0.49 (43%) in r²SCAN+rVV10, 0.33 (29%) in optB88-vdW and 0.29 (25%) in RPBE. In rev-vdW-DF2, all of them were too strong. RPBE's error is mostly that of NH₃ and two alkanes, which it binds too weakly or not at all. In rev-vdW-DF2, 7 differences between them of over 0.2 eV (0.61 on average) were 25% off, and 100% had the right sign. So rev-vdW-DF2 missed our pass mark (0.2 eV and 25%, with differences under 50% off and 85% right in sign). Trends between faces are barely tested. No measured case had a halogen, a precursor or a large ligand, or was on Mo or a compound.", "A random 75 early fragments were searched again, about three times as hard and from another seed. In rev-vdW-DF2 that found a state over 0.1 eV lower (3% of a mean formation energy) in 6 of them, by at most 0.8 eV. The larger ones among them had had about 50 to 65 starts on PET-MAD, where later ones have 112."], "first_starts_that_became_something_else_on_PET-MAD": {"SiCH3* + H*": 7}, "formation_energy_eV": {"reaction": "CH4(g) + SiH4(g) → SiHCH3* + 2 H2(g)", "rev-vdW-DF2": -1.16, "r²SCAN+rVV10": -1.16, "optB88-vdW": -1.05, "RPBE": -0.31, "range": "0.85 eV, 92% of their mean size (0.11 eV without RPBE)", "signs": "agree"}, "in_rev-vdW-DF2": {"bonded": "H to 1 Ti (×2); Si to 3 Ti", "bonds_to_the_slab_Å": {"H4–Ti(s)": [2.15], "Si5–Ti(s)": [2.46, 2.58, 2.63], "H6–Ti(s)": [1.96]}, "own_bonds_Å": {"C1–H2": 1.1, "C1–H3": 1.1, "C1–H4": 1.13, "C1–Si5": 1.92, "Si5–H6": 1.61}, "bader_charge_e": -0.81, "bader_charges_e": {"C1": -0.72, "H2": 0.04, "H3": 0.04, "H4": -0.05, "Si5": 0.54, "H6": -0.66}, "work_function_eV": {"clean": 4.54, "with_it": 4.47}, "d_band_centre_of_the_bonded_atoms_when_clean_eV": 0.95, "moment_of_the_cell_μB": {"clean": 2.07, "with_it": 2.13}, "largest_move_of_a_slab_atom_Å": 0.13, "wavenumbers_cm-1": "139 145 192 225 242 261 617 640 727 759 1066 1283 1318 1416 1539 2612 2969 3035", "poses_and_their_eV_above_it_on_the_structures_mesh": [["H to 1 Ti (×2); Si to 3 Ti", 0.0], ["Si to 1 Si and 3 Ti; H to 1 Ti", 0.01]], "structure_Å": "C1 0.00 0.00 2.52; H2 -0.90 0.03 3.16; H3 0.89 -0.23 3.13; H4 -0.15 -0.93 1.90; Si5 0.20 1.67 1.61; H6 -1.28 2.28 1.79; Ti(s) 0.05 -0.28 -0.14; Ti(s) -1.51 2.48 -0.14; Ti(s) 1.71 2.54 -0.13"}, "doubts": ["Some of these results are doubtful; see the notes after them."], "notes_on_the_results": {"doubts": ["It has no spin in r²SCAN+rVV10, which would make the slab a stronger magnet. Its energy includes rev-vdW-DF2's change with spin less the clean slab's, of -0.01 eV.", "It had the program's warning on its electronic state: unconfirmed state."]}, "run_times": ["a search for a fragment's poses with the learned potential PET-MAD (96 atoms): 283 s on 16 vCPUs (AMD EPYC).", "relaxations with a learned potential, and not DFT (96 atoms): 18 s on one shared H100.", "rev-vdW-DF2 relaxation of a slab, 5 runs (90 to 96 atoms): 360 to 2,413 s each on 16 vCPUs (AMD EPYC, Intel Xeon).", "rev-vdW-DF2 single point on a slab, with a search for lower electronic states, 6 runs (90 to 96 atoms): 38 to 9,352 s each on 16 vCPUs (AMD EPYC, Intel Xeon).", "r²SCAN+rVV10 single point on a slab, with a search for lower electronic states, 2 runs (90 to 96 atoms): 256 to 334 s each on 16 vCPUs (AMD EPYC, Intel Xeon).", "optB88-vdW single point on a slab, with a search for lower electronic states, 2 runs (90 to 96 atoms): 889 to 1,202 s each on 16 vCPUs (AMD EPYC, Intel Xeon).", "RPBE single point on a slab, with a search for lower electronic states, 2 runs (90 to 96 atoms): 1,175 to 3,405 s each on 16 vCPUs (AMD EPYC, Intel Xeon).", "rev-vdW-DF2 force constants of an adsorbate by finite differences in the DFT code (96 atoms): 1,337 s on 16 vCPUs (AMD EPYC)."]}